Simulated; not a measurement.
{"formula": "ScCrO4", "space_group": "C222_1", "property": "electric field gradients and quadrupole couplings", "method": {"name": "r²SCAN+U (U = 1 eV on Cr)", "program": "dft", "known_error": "In our tests on 74 crystals, none a known magnet or with a U, 83 quadrupole couplings lay typically 10% from the measured ones, but small ones can be far off, and in four salts with nearly degenerate d orbitals Fe's Mössbauer splittings were mostly 1.6 to 3 times too large."}, "notes": ["The gradients are for atoms at rest. Vzz is the tensor's principal value of largest size. A coupling is the size of eQVzz/h, for the isotope's tabulated quadrupole moment Q (Stone, IAEA, INDC(NDS)-0833, 2021). A site's number counts its element's sites in the structure's order.", "The gradients are those of the magnetic state, whose order, uneven filling of the orbitals or slight distortion can give a site a gradient or an asymmetry that the structure's symmetry forbids. Where it makes a site's atoms differ, the largest is given. An NQR line leaves out the hyperfine field of that order, which would split it.", "The remaining notes are on the crystal's structure and ground state.", "r²SCAN+U can choose the wrong magnetic order, or give one to a crystal that really has none.", "With a U, an order of the d orbitals can distort a crystal far more than it really does."], "caution": "The crystal's structure or ground state is in some doubt; see the notes after the results.", "values": {"sites": {"Sc": {"Vzz_1e21_V_per_m2": 2.39, "asymmetry": 0.45, "Vzz_axis": "along a", "isotope": "45Sc", "quadrupole_coupling_size_MHz": 12.7, "highest_NQR_line_MHz": 2.67}, "Cr": {"Vzz_1e21_V_per_m2": 7.63, "asymmetry": 0.43, "isotope": "53Cr", "quadrupole_coupling_size_MHz": 27.7, "highest_NQR_line_MHz": 14.3}, "O1": {"Vzz_1e21_V_per_m2": -4.7, "asymmetry": 0.32, "isotope": "17O", "quadrupole_coupling_size_MHz": 2.91, "highest_NQR_line_MHz": 0.857}, "O2": {"Vzz_1e21_V_per_m2": 5.21, "asymmetry": 0.75, "isotope": "17O", "quadrupole_coupling_size_MHz": 3.23, "highest_NQR_line_MHz": 0.89}}}, "structure": {"cell": {"a": 5.645, "b": 8.278, "c": 6.522}, "sites": [["Sc", "4a", 0.0019, 0, 0], ["Cr", "4b", 0, 0.3612, 0.25], ["O", "8c", 0.0029, 0.2524, 0.0388], ["O", "8c", 0.2391, 0.0232, 0.7479]], "relaxed_in": "r²SCAN+U (U = 1 eV on Cr)", "starting_structure": "a calculated one from the Alexandria database"}, "ground_state": {"method": "r²SCAN+U", "program": "dft", "energy_above_hull_meV_per_atom": 85, "magnetic_order": "ferromagnetic", "kind_of_order_is_decided_in_this_method": false}, "notes_on_the_results": {"notes": ["The remaining notes are on the crystal's structure and ground state.", "The crystal's structure is within 0.1 Å of space group Cmcm.", "The crystal's relaxation began in space group Cmcm with 12 atoms in the primitive cell, and didn't keep that symmetry.", "Another structure of this formula, one built by analogy with a form of ScVO₄, in space group I4_1/amd, lies 27 meV per atom below the crystal.", "The magnetic order is undecided, since the lowest states are too close to rank with confidence.", "The gap depends on the order: in r²SCAN+U and on the same k-points, another state, with opposed spins and no net moment, has a gap that is 0.21 eV wider.", "The electrons with a U may settle in several states, and this is the lowest that a search found in this cell.", "In our tests on oxides of tetravalent or pentavalent Cr, so narrow a gap in r²SCAN with a U was typically a quarter of HSE06's. So it may be several times too narrow, though the only one that we could set against measurement was too wide."]}, "run_times": {"this_property": ["r²SCAN+U single point with electric field gradients (12 atoms, 480 k-points, spin-polarised): 34 s on 16 vCPUs (AMD EPYC)."]}}